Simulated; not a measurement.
{"formula": "CsI", "space_group": "Pm-3m", "property": "the optical frequencies, with the atoms that move in each", "method": {"name": "lattice dynamics at Γ, starting from the crystal as relaxed in BEEF-vdW", "program": "VASP 6.6.1", "run_in": "BEEF-vdW", "as_run": ["VASP calculated the vibrations at Γ from displacements in BEEF-vdW, for the relaxed crystal."], "in_general": "The harmonic frequencies at the zone centre of the primitive cell are calculated in the ground state's own method and magnetic order, for a metal or an insulator. They leave out the longitudinal shift, anharmonicity and the rest of the zone, so they can't show that a crystal is stable. Against 15 or more crystals' measurements, r²SCAN's and HSE06's highest frequency was typically 2 or 3% off, more if soft. Our DFT code gives the force constants, or VASP the forces on displaced atoms, from which our own scripts take them. The scripts impose the crystal's symmetry and the acoustic sum rule, and find the modes."}, "notes": ["VASP calculated the vibrations at Γ from displacements in BEEF-vdW, for the relaxed crystal."], "values": {"lowest_optical_vibration_at_Γ_in_cm⁻¹": 48, "highest_vibration_at_Γ_without_the_longitudinal_shift_in_cm⁻¹": 48}, "structure": {"cell": {"a": 4.731}, "sites": [["Cs", "1a", 0, 0, 0], ["I", "1b", 0.5, 0.5, 0.5]], "relaxed_in": "BEEF-vdW", "starting_structure": "a measured one from the Crystallography Open Database"}, "notes_on_the_results": {"notes": ["Optical vibrations at Γ in cm⁻¹: 48 (×3). Its kinetic energy is 51% I and 49% Cs. In a polar crystal these are the transverse frequencies.", "Each element's frequency in cm⁻¹, if one of its atoms moved in every primitive cell, all in step, with the other atoms held, as a root mean square over sites and directions: Cs 34 and I 34. The root mean square of all the frequencies at Γ, with the three acoustic ones as zero, is 34 cm⁻¹."]}, "run_times": {"this_calculation": ["VASP, BEEF-vdW forces in one displaced cell for Γ phonons, 2 runs (2 atoms, 5×5×5 k-mesh): 24 to 28 s each on 16 vCPUs (AMD EPYC)."]}}